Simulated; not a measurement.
{"material": "amorphous Si₂₅Sb₁₀As₇Se₅₈", "family": "infrared chalcogenide glasses", "design": {"base": "Se", "second": "Sb", "second_percent": 10, "third": "As", "third_percent": 7, "fourth": "Si", "fourth_percent": 25}, "nominal_atomic_percent": {"As": 7.0, "Sb": 10.0, "Se": 58.0, "Si": 25.0}, "method": "One cell of this glass, which learned potentials quenched from the melt and DFT then relaxed. One cell's values scatter about the glass's. The melts were cooled under a load, which was chosen to bring six trial glasses near their measured densities. So fast a quench leaves more disorder than a real glass has, and the composition may really crystallise or unmix. VASP then calculated the cells in r²SCAN+rVV10 at one k-point, without spin. A learned potential proposes how the ions follow a strain or a field, and directions in which it slides are pinned. That can leave one cell's modulus a fifth too high. The moduli are Voigt's averages, an upper bound. Neighbours are counted within 0.4 Å of the sum of their covalent radii but not across four-membered rings, and their means are over the atoms. The mean bond length averages each kind of bond's median. The formation energy is from the elements' crystals and molecules, with no correction. The electrons' responses are plain r²SCAN's. The spectrum is of independent electrons on a finer mesh, with the empty bands raised by HSE06's shift. Tauc's line is fitted where α is 100,000 to 400,000 per cm. The index is at 1550 nm, from that spectrum alone. The index leaves out the defects' absorption, below the Tauc gap or under 0.25 eV in r²SCAN. A nearly gapless cell's index can be a fifth from the others'.", "check_against_measurements": {"summary": "Against measurements on chalcogenide films and glasses, this method's mean error, and its root-mean-square error in a change, were: density 3% low and 4% (32 cases, and 1 with no value); Young's modulus 14% low and 20% (32 cases); index 7% high and 11% (18 cases); dielectric constant κ 4% high and 24% (8 cases, and 2 with no value); Tauc gap 22% low and 29% (27 cases). Over amorphous materials of all sorts, they were 1% high and 2% for 50 bond lengths, and 1% high and 13% for 53 coordination numbers. Between like materials the Tauc gap did no better than predicting no change. There were too few cases to judge dielectric constant κ. No formation energy or thermal conductivity was compared.", "properties": {"density": {"bar": "met", "least_change_taken_as_resolved": "10%"}, "Young's modulus": {"bar": "missed, with an error in a change of 20%, against a bar of 13% and 44% for predicting no change", "least_change_taken_as_resolved": "22%"}, "refractive index": {"bar": "missed, with an error in a change of 11%, against a bar of 3.5% and 22% for predicting no change", "least_change_taken_as_resolved": "13%"}, "mean bond length": {"bar": "missed, with an error in a change of 2.7% among films, against a bar of 2% and 22% for predicting no change", "least_change_taken_as_resolved": "4%"}, "mean coordination number": {"bar": "missed, with an error in a change of 13% (15% among films), against a bar of 10% and 69% for predicting no change", "least_change_taken_as_resolved": "17%"}}, "failed": {"Tauc gap, between like materials": "an error in a change of 29%, against a bar of 9% and 24% for predicting no change"}}, "atoms_in_the_cell": {"As": 7, "Sb": 9, "Se": 57, "Si": 25}, "density_g_per_cm3": 3.768, "youngs_modulus_gpa": 13.838, "mean_coordination": 2.673, "mean_bond_length_angstrom": 2.374, "formation_energy_ev_per_atom": -0.306, "static_dielectric_constant": 7.419, "refractive_index": 2.399, "tauc_gap_ev": 2.071, "bulk_modulus_gpa": 10.074, "shear_modulus_gpa": 5.443, "electronic_dielectric_constant": 5.526, "hse06_gap_between_levels_at_gamma_ev": 1.987, "failures": [], "structure_from_the_learned_potential": {"cubic_cell_side_angstrom": 14.346, "positions_angstrom": {"As": [[6.728, 5.111, 0.799], [4.639, 4.035, 1.54], [12.26, 12.129, 6.942], [5.661, 11.626, 7.11], [10.195, 10.531, 7.861], [6.753, 2.791, 1.628], [8.179, 11.98, 7.513]], "Sb": [[11.657, 7.159, 9.44], [2.991, 14.062, 11.462], [0.417, 11.675, 9.858], [8.585, 13.907, 9.404], [8.893, 12.2, 13.83], [8.685, 9.339, 9.956], [11.6, 1.888, 10.865], [4.892, 11.518, 9.705], [8.411, 4.048, 9.636]], "Se": [[13.754, 10.243, 7.023], [9.966, 5.368, 13.991], [8.355, 7.504, 8.123], [8.559, 9.115, 4.589], [2.597, 14.225, 8.846], [0.73, 10.991, 0.711], [0.232, 6.019, 7.033], [4.385, 11.322, 14.078], [10.284, 8.037, 11.473], [5.832, 0.836, 4.468], [7.152, 13.672, 0.733], [5.938, 2.3, 12.561], [1.984, 9.003, 11.996], [10.887, 12.569, 1.148], [9.041, 2.165, 11.337], [12.837, 3.085, 6.324], [2.708, 14.103, 1.66], [0.216, 13.938, 5.84], [7.465, 5.729, 11.383], [11.824, 0.482, 3.878], [0.717, 13.034, 12.015], [5.465, 9.367, 6.451], [13.625, 7.986, 13.971], [0.071, 8.129, 3.902], [13.864, 0.479, 0.215], [2.193, 8.984, 8.278], [0.583, 3.136, 9.47], [6.827, 0.791, 7.943], [2.153, 2.029, 12.323], [5.622, 11.586, 3.407], [11.184, 8.155, 2.015], [12.897, 10.181, 10.91], [6.082, 4.571, 5.181], [10.23, 1.827, 0.666], [4.413, 3.075, 9.419], [10.952, 4.632, 9.293], [5.382, 8.971, 10.204], [8.936, 2.349, 5.084], [2.367, 2.752, 6.479], [13.842, 6.52, 10.655], [0.722, 2.195, 3.309], [4.202, 6.222, 7.649], [2.238, 11.181, 5.022], [12.844, 3.35, 12.602], [11.39, 13.936, 12.199], [3.99, 5.267, 12.422], [6.863, 12.755, 10.96], [7.788, 10.127, 0.676], [9.366, 5.501, 3.37], [12.741, 13.15, 9.022], [2.912, 7.646, 0.824], [2.429, 5.247, 3.986], [5.54, 7.464, 3.275], [11.384, 7.456, 5.817], [8.879, 13.032, 5.509], [12.675, 4.557, 1.715], [12.854, 11.227, 3.608]], "Si": [[4.688, 5.328, 3.522], [1.32, 8.959, 14.2], [3.524, 8.43, 2.897], [0.515, 0.165, 2.234], [6.943, 2.825, 4.006], [0.162, 10.198, 4.825], [2.235, 7.146, 6.877], [7.652, 0.617, 5.805], [10.844, 5.912, 1.665], [10.099, 7.572, 3.921], [11.614, 0.09, 0.068], [9.602, 8.64, 6.562], [2.486, 2.147, 8.681], [13.598, 1.509, 4.913], [2.19, 7.458, 4.531], [4.006, 3.136, 11.664], [2.755, 11.851, 1.247], [14.118, 8.454, 11.785], [11.445, 3.643, 14.343], [0.491, 3.764, 7.277], [6.148, 4.563, 12.883], [13.584, 13.356, 3.833], [4.402, 8.412, 8.237], [6.176, 11.659, 1.166], [3.504, 10.742, 3.116]]}}, "structure_relaxed_by_dft": {"cubic_cell_side_angstrom": 14.434, "positions_angstrom": {"As": [[6.76, 5.162, 0.786], [4.592, 4.178, 1.444], [12.276, 11.91, 7.137], [5.094, 11.938, 7.105], [10.33, 10.731, 8.1], [6.638, 2.81, 1.505], [7.589, 11.669, 7.269]], "Sb": [[12.02, 7.133, 9.509], [3.09, 14.249, 11.439], [0.557, 11.764, 9.855], [8.354, 13.575, 8.952], [8.889, 12.329, 13.9], [9.199, 9.414, 10.234], [11.829, 1.879, 11.102], [4.729, 11.596, 9.779], [8.717, 4.143, 9.813]], "Se": [[13.986, 10.209, 7.062], [10.03, 5.316, 14.246], [8.591, 7.682, 8.371], [8.658, 9.198, 4.859], [2.601, 14.383, 8.833], [0.7, 11.036, 0.694], [0.229, 6.032, 6.969], [4.345, 11.487, 14.146], [10.76, 7.927, 11.631], [5.565, 0.868, 4.358], [7.132, 13.799, 0.72], [6.094, 2.431, 12.477], [2.146, 9.062, 12.157], [10.846, 12.608, 1.184], [9.277, 2.183, 11.438], [12.921, 3.121, 6.345], [2.653, 14.158, 1.749], [0.271, 14.076, 5.918], [7.748, 5.867, 11.561], [11.878, 0.432, 4.035], [0.848, 13.144, 12.023], [5.207, 9.616, 6.389], [13.789, 7.999, 14.013], [0.093, 8.201, 3.875], [13.943, 0.222, 0.263], [2.156, 8.893, 8.459], [0.61, 3.189, 9.478], [6.729, 0.869, 7.848], [2.266, 2.144, 12.338], [5.596, 11.659, 3.374], [11.212, 8.185, 2.137], [13.194, 10.186, 10.932], [6.076, 4.549, 5.103], [10.344, 1.788, 0.791], [4.436, 3.163, 9.386], [11.287, 4.609, 9.463], [5.508, 9.115, 10.098], [8.793, 2.132, 4.85], [2.377, 2.798, 6.459], [14.274, 6.536, 10.664], [0.634, 2.209, 3.292], [4.272, 6.327, 7.568], [2.206, 11.32, 5.001], [12.999, 3.359, 12.907], [11.485, 14.001, 12.357], [4.158, 5.4, 12.352], [6.772, 12.801, 10.857], [7.735, 10.255, 0.592], [9.364, 5.598, 3.55], [12.925, 13.162, 9.082], [2.97, 7.727, 0.896], [2.433, 5.336, 3.978], [5.555, 7.547, 3.347], [11.528, 7.566, 5.94], [8.481, 12.963, 5.43], [12.69, 4.583, 1.942], [12.916, 11.304, 3.692]], "Si": [[4.7, 5.403, 3.496], [1.376, 9.009, 14.324], [3.528, 8.507, 2.988], [0.461, 0.121, 2.323], [6.802, 2.762, 3.886], [0.171, 10.263, 4.836], [2.235, 7.182, 6.928], [7.397, 0.526, 5.695], [10.852, 5.936, 1.842], [10.161, 7.662, 4.103], [11.671, 0.027, 0.146], [9.834, 8.829, 6.804], [2.513, 2.212, 8.668], [13.684, 1.499, 4.982], [2.174, 7.53, 4.595], [4.119, 3.246, 11.645], [2.708, 11.922, 1.253], [14.393, 8.46, 11.845], [11.554, 3.629, 0.177], [0.496, 3.788, 7.276], [6.301, 4.683, 12.894], [13.665, 13.423, 3.978], [4.399, 8.528, 8.21], [6.148, 11.794, 1.135], [3.477, 10.823, 3.124]]}}, "run_times": ["melt and quench on a learned NEP in LAMMPS, and an anneal on PET-MAD-S 1.6, 6 runs (96 to 102 atoms): 1,076 to 1,163 s each on 4 vCPUs (AMD EPYC).", "r²SCAN+rVV10 relaxation in VASP, 6 runs (96 to 102 atoms): 604 to 1,930 s each on 16 vCPUs (AMD EPYC, Intel Xeon).", "r²SCAN response to a field in VASP, 3 runs (96 to 102 atoms): 888 to 1,573 s each on 16 vCPUs (Intel Xeon).", "r²SCAN+rVV10 force constants in VASP, 3 runs (96 to 102 atoms): 414 to 614 s each on 16 vCPUs (AMD EPYC, Intel Xeon).", "r²SCAN+rVV10 elastic constants in VASP, 5 runs (96 to 102 atoms): 804 to 1,635 s each on 16 vCPUs (AMD EPYC, Intel Xeon).", "HSE06 levels in VASP, 4 runs (96 to 102 atoms): 127 to 1,504 s each on 16 vCPUs (AMD EPYC, Intel Xeon).", "r²SCAN optical spectrum in VASP, 4 runs (96 to 102 atoms): 371 to 811 s each on 16 vCPUs (AMD EPYC, Intel Xeon).", "r²SCAN response to a field in VASP, with no result: 125 s on 16 vCPUs (Intel Xeon).", "r²SCAN+rVV10 elastic constants in VASP, with no result: 844 s on 16 vCPUs (Intel Xeon)."]}